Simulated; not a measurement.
{"formula": "La4In3", "space_group": "R-3", "property": "relaxed structure and formation energy", "method": {"name": "r²SCAN", "program": "dft", "known_error": "On alloys and other crystals with few anions or none in our tests, it missed measured formation enthalpies by 0.05 eV per atom and volumes by 1.5% on average. Its competing phases and elements may have used any of our builds. Put on one zero, their energies agreed within 0.13 meV per atom in nine of ten, but about one magnetic run in fifty ended in another state."}, "notes": ["The hull is built from a list of measured and predicted phases of these elements, in the same method. Most of those were relaxed by a learned potential and then loosely by DFT, which in a few left the potential's cell as it was.", "The states at the Fermi level are averaged over about 0.1 eV.", "A label such as La1 counts that element's sites, in the structure's order.", "The formation energy is relative to double hcp La and tetragonal In.", "Our list of phases has no other structure of this formula, so none was compared."], "caution": "Some of these results are doubtful; see the notes after them.", "structure": {"cell": {"a": 14.848, "c": 6.917}, "sites": [["La", "3a", 0, 0, 0], ["La", "3b", 0, 0, 0.5], ["La", "18f", 0.0639, 0.2579, 0.2157], ["In", "18f", 0.0601, 0.2334, 0.7287]], "relaxed_in": "r²SCAN", "before_relaxation": {"source": "a calculated one from the Alexandria database", "space_group": "R-3", "cell": {"a": 14.837, "c": 6.898}, "sites": [["La", "3a", 0, 0, 0], ["La", "3b", 0, 0, 0.5], ["La", "18f", 0.0632, 0.2564, 0.2155], ["In", "18f", 0.0595, 0.235, 0.7262]]}}, "values": {"formation_energy_eV_per_atom": -0.557, "energy_above_hull_meV_per_atom": 38, "cohesive_energy_eV_per_atom": 3.83, "band_gap_eV": 0.0, "states_at_fermi_level_per_eV_per_atom": 0.82, "unenhanced_sommerfeld_coefficient_mJ_per_K2_per_mol_of_atoms": 1.92, "density_g_per_cm3": 6.79, "volume_Å3_per_atom": 31.44, "magnetic_order": "antiferromagnetic", "kind_of_order_is_decided_in_this_method": true, "net_moment_μB_per_formula_unit": 0.0, "dimensions_of_bonding": 3, "is_polar": false, "nearest_neighbours_Å": {"La–La": 3.18, "La–In": 3.29}, "neighbours": {"La1": "8 La (2 at 3.46 and 6 at 3.76 Å) and 6 In at 3.64 Å", "La2": "8 La (2 at 3.46 and 6 at 3.97 Å) and 6 In at 3.50 Å", "La3": "5 La (1 at 3.18 and 4 at 3.76 to 3.97 Å) and 7 In at 3.29 to 3.60 Å", "In": "9 La at 3.29 to 3.64 Å and 1 In at 3.39 Å"}, "lowest_mixture_of_other_formulas": [{"formula": "La5In3", "space_group": "I4/mcm", "share_of_atoms": 0.571, "formation_energy_eV_per_atom": -0.547, "structure_is_by_analogy": true}, {"formula": "LaIn", "space_group": "I4/mmm", "share_of_atoms": 0.429, "formation_energy_eV_per_atom": -0.66, "structure_is_from": "our own calculations"}], "energy_above_that_mixture_meV_per_atom": 38}, "notes_on_the_results": {"notes": ["DFT reaches this structure both by itself and after a learned potential has taken the relaxation's first steps. No distortion of lower symmetry was looked for, except any that an order of spins or orbitals brings, so the crystal may be unstable against one.", "The relaxed crystal is itself among the listed phases, one from Alexandria.", "Only some starts reach its moments, and DFT often gives such a metal moments that the real one lacks, so this one's may not be real."]}, "run_times": {"relaxation_and_ground_state": ["The learned potential PET-MAD, first guess at the structure, which DFT may not use (14 atoms): 12 s on 4 vCPUs (Intel Xeon).", "r²SCAN single point, 3 runs (14 atoms): from 14 s (80 k-points, light settings) to 34 s (28 k-points, spin-polarised) on 4 vCPUs (AMD EPYC), summing to 75 s.", "r²SCAN single point, 11 runs: from 12 s (14 atoms, 80 k-points, spin-polarised, light settings) to 75 s (28 atoms, 64 k-points, spin-polarised, light settings) on 16 vCPUs (AMD EPYC), summing to 5.9 min.", "r²SCAN relaxation, 4 runs (14 atoms, spin-polarised): from 30 s (54 k-points, 4 steps) to 2.4 min (112 k-points, 10 steps) on 16 vCPUs (AMD EPYC), summing to 5.1 min.", "r²SCAN single point with band energies (28 atoms, 5×5×5 k-mesh, bands at 70 k-points, spin-polarised): 2.6 min on 16 vCPUs (AMD EPYC).", "Together these used 3.7 vCPU-hours."]}}